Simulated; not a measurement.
{"formula": "NiRhIrPt", "space_group": "P4mm", "property": "magnetic moments under pressure", "method": {"name": "r²SCAN, from cells of slightly less and more volume with the shape and atoms relaxed, at 0 K", "program": "dft", "known_error": "In our tests of r²SCAN on three strongly magnetic metals, the net moment's fall with pressure was within 12% of the measured one in two of them, but three times too small in YFe₂, and in 29 crystals whose d ln m/d ln V was 1 or more, another meta-GGA found no magnetic order in half, and typically differed by a factor of two in the rest."}, "notes": ["The values leave out spin–orbit coupling.", "The remaining notes are on the crystal's structure and ground state.", "r²SCAN can give a metal moments that are too large, or that the real one lacks, and can choose the wrong order."], "caution": "The crystal's structure or ground state is in some doubt; see the notes after the results.", "values": {"log_moment_slope_with_log_volume": 7.79, "hydrostatic_bulk_modulus_GPa": 266}, "structure": {"cell": {"a": 2.703, "c": 7.383}, "sites": [["Ni", "1a", 0, 0, 0], ["Rh", "1a", 0, 0, 0.4841], ["Ir", "1b", 0.5, 0.5, 0.2329], ["Pt", "1b", 0.5, 0.5, 0.7564]], "relaxed_in": "r²SCAN", "starting_structure": "a calculated one from the Alexandria database"}, "ground_state": {"method": "r²SCAN", "program": "dft", "energy_above_hull_meV_per_atom": 35, "magnetic_order": "antiferromagnetic", "kind_of_order_is_decided_in_this_method": false}, "notes_on_the_results": {"notes": ["With 2% less and more volume (steps of 0.02 in ln V), and the shape and atoms relaxed, in the same magnetic order, the pressure changes by +5.57 and −5.06 GPa, which is a bulk modulus of 266 GPa. Each 1% of volume changes a by 0.28% and c by 0.43%.", "The integral of the spin density's size, which is 0.28 μB per atom, changes by −17.70% when squeezed and by +13.45% when stretched, so d ln m/d ln V is 7.79.", "The remaining notes are on the crystal's structure and ground state.", "The magnetic order is undecided, since the lowest states are too close to rank with confidence."]}, "run_times": {"this_property": ["r²SCAN relaxation in a fixed cell, 5 runs (8 atoms, 810 k-points, spin-polarised): from 30 s to 41 s (both of those: 3 steps) on 16 vCPUs (AMD EPYC), summing to 2.8 min."]}}